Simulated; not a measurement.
{"formula": "Ba2Pt3CuZn4", "space_group": "P-4m2", "property": "electric field gradients and quadrupole couplings", "method": {"name": "r²SCAN", "program": "dft", "known_error": "These runs use's own PAW data, which differ from the ground state's."}, "notes": ["The gradients are for atoms at rest. Vzz is the tensor's principal value of largest size. A coupling is the size of eQVzz/h, for the isotope's tabulated quadrupole moment Q (Stone, IAEA, INDC(NDS)-0833, 2021). A site's number counts its element's sites in the structure's order.", "Spin–orbit coupling is left out, which can move the gradients at and beside Pt. In our tests it moved some heavy elements' by next to nothing, and Bi's in Bi₂Se₃ by over half.", "At Ba, Cu, Zn1, Zn2 and Zn3, a coarser mesh of k-points may change the gradient by up to a quarter, or by 0.04 × 10²¹ V/m² where it is small."], "values": {"sites": {"Ba": {"Vzz_1e21_V_per_m2": 2.66, "asymmetry": 0.48, "isotope": "137Ba", "quadrupole_coupling_size_MHz": 15.2, "highest_NQR_line_MHz": 7.89}, "Pt1": {"Vzz_1e21_V_per_m2": 17.1, "asymmetry": 0.0, "Vzz_axis": "along c"}, "Pt2": {"Vzz_1e21_V_per_m2": -12.7, "asymmetry": 0.03, "Vzz_axis": "along c (towards a neighbouring Zn)"}, "Cu": {"Vzz_1e21_V_per_m2": 5.57, "asymmetry": 0.0, "isotope": "63Cu", "quadrupole_coupling_size_MHz": 29.7, "highest_NQR_line_MHz": 14.8}, "Zn1": {"Vzz_1e21_V_per_m2": 2.3, "asymmetry": 0.0, "isotope": "67Zn", "quadrupole_coupling_size_MHz": 6.79, "highest_NQR_line_MHz": 2.04}, "Zn2": {"Vzz_1e21_V_per_m2": 2.41, "asymmetry": 0.0, "isotope": "67Zn", "quadrupole_coupling_size_MHz": 7.1, "highest_NQR_line_MHz": 2.13}, "Zn3": {"Vzz_1e21_V_per_m2": 5.09, "asymmetry": 0.41, "isotope": "67Zn", "quadrupole_coupling_size_MHz": 15.0, "highest_NQR_line_MHz": 4.37}}}, "structure": {"cell": {"a": 4.48, "c": 10.272}, "sites": [["Ba", "2g", 0, 0.5, 0.2461], ["Pt", "1a", 0, 0, 0], ["Pt", "2g", 0, 0.5, 0.6275], ["Cu", "1b", 0.5, 0.5, 0], ["Zn", "1c", 0.5, 0.5, 0.5], ["Zn", "1d", 0, 0, 0.5], ["Zn", "2g", 0, 0.5, 0.8814]], "relaxed_in": "r²SCAN", "starting_structure": "a calculated one from the Alexandria database"}, "ground_state": {"method": "r²SCAN", "program": "dft", "energy_above_hull_meV_per_atom": 49, "magnetic_order": "none"}, "notes_on_the_results": {"notes": ["By Löwdin's projections in the DFT code, Pt1's d orbitals hold 9.33 electrons, and dxy + dx²−y² − (dxz + dyz)/2 − dz² is −0.04, with z along the axis of Vzz; Pt2's d orbitals hold 9.35 electrons, and dxy + dx²−y² − (dxz + dyz)/2 − dz² is −0.02, with z along the axis of Vzz. These counts move charge from anions to cations, so they compare only between sites with like neighbours, and to about 0.03 electron. A positive imbalance makes Vzz more positive, but uneven p orbitals, which aren't counted, often outweigh it.", "The gradient at Pt1 and Pt2 is what is left of large parts that cancel.", "We haven't compared a gradient at Pt1 and Pt2 with measurement, so the known error doesn't cover it."]}, "run_times": {"this_property": ["r²SCAN single point with electric field gradients (10 atoms, 1,960 k-points): 2.5 min on 4 vCPUs (Intel Xeon).", "r²SCAN single point with electric field gradients on a coarser k-mesh as a check (10 atoms, 968 k-points): 96 s on 4 vCPUs (Intel Xeon).", "r²SCAN single point (10 atoms, 432 k-points): 64 s on 4 vCPUs (AMD EPYC).", "Together these used 20 vCPU-minutes."]}}